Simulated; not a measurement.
{"formula": "Li3ReO4", "space_group": "P2/c", "property": "band gap", "method": {"name": "HSE06, without phonons or spin–orbit coupling, but for the values that name the coupling", "program": "dft", "known_error": "In our tests on 150 semiconductors to which it gave 1 to 4 eV, HSE06 missed the measured gap by 0.3 eV on average, and was up to about 1 eV too narrow in ionic ones."}, "notes": ["The change that spin–orbit coupling makes to the gap is from HSE06 made self-consistent with it.", "In our tests on 16 gaps under 4 eV, HSE06 with the coupling was 0.2 eV narrower than measured on average, and it can be 1 eV narrower in an ionic crystal.", "Coordinates of k are in the reciprocal axes of the conventional cell."], "structure": {"cell": {"a": 5.185, "b": 5.809, "c": 4.776, "beta": 108.61}, "sites": [["Li", "2e", 0, 0.1146, 0.25], ["Li", "2e", 0, 0.6389, 0.25], ["Li", "2f", 0.5, 0.9024, 0.25], ["Re", "2f", 0.5, 0.3891, 0.25], ["O", "4g", 0.2523, 0.3667, 0.5077], ["O", "4g", 0.2734, 0.1586, 0.0173]], "relaxed_in": "r²SCAN", "starting_structure": "a calculated one from the Alexandria database"}, "values": {"band_gap_eV": 1.09, "gap_type": "indirect", "valence_top_at": "zone-boundary point k = (0, 0.5, 0)", "conduction_bottom_at": "Γ", "least_direct_gap_eV": 1.31, "least_direct_gap_at": "Γ", "band_gap_with_spin_orbit_eV": 0.97, "least_direct_gap_with_spin_orbit_eV": 1.13}, "ground_state": {"method": "r²SCAN", "program": "dft", "energy_above_hull_meV_per_atom": 31, "band_gap_eV": 0.3, "band_gap_with_spin_orbit_eV": 0.25, "magnetic_order": "none"}, "run_times": {"this_property": ["HSE06 single point with band energies, 2 runs (16 atoms): 8 s (36 k-points, bands at 1 k-point) and 28 s (126 k-points, bands at 3 k-points) on 16 vCPUs.", "HSE06+SOC single point with band energies (16 atoms, 36 k-points, bands at 1 k-point): 38 s on 16 vCPUs (AMD EPYC).", "Together these used 20 vCPU-minutes."]}}